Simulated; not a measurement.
{"film": "amorphous InGaZnO₄ (cooled at 3 K/ps)", "defect": "one added O", "method": "Plane-wave PAW DFT in our DFT code, at the one k-point (¼, ¼, ¼) and at the film's own fixed lattice. r²SCAN found the structures, with the middle of a smooth cutoff at 330 eV in the searches and then at 540 eV. HSE06, DD-PBE0 and HISS are single points at those structures, at 510 eV. DD-PBE0 has 1/ε∞ = 0.275 of exact exchange, by the film's calculated ε∞, and HISS is a double range-separated hybrid. An even number of electrons was relaxed without spin, and then tested for a lower magnetic state in r²SCAN, but in the hybrids only at a peroxide's saddles with a narrow gap. \"HSE06, relaxed\" is no single point, but has each structure converged again in HSE06. At each charge DFT relaxed starting structures about the site. Where a first round of those gave a form of the wanted sort, with an even number of electrons, a learned potential proposed more. The lowest form of that sort was taken, which needn't be the lowest in the cell. Where hops were searched, it then settled, step by step, into any lower minimum that it reaches with its charge kept, either over less than 0.2 eV or, if that minimum is no hop away, by a way no higher than its lowest hop. The film wasn't annealed about it. At −2 the added O is an oxide ion like the rest, and is taken to be the one that is left over when all O are matched to the perfect film's sites by the least movement. At 0 two O are bonded, as a peroxide. The first starts lay within about 3.5 Å of the chosen O, and were followed wherever they relaxed to. The charge −1, which has one hole within 4.2 Å of the added O, was searched from their forms. A single hole counts as trapped if two atoms have at least 0.45 of its spin in r²SCAN, by Hirshfeld's moments. r²SCAN tends to spread a hole, and to distort the film too little about it. It may find none where a hybrid would, and the hybrids' single points may bind one too weakly. That, or a missed form, would make the correlation energy U too low. So a hole was also relaxed in HSE06 directly, with the metals pushed back from one O near the defect, and the spin set there. It began from r²SCAN's lowest minimum, or from the form with no hole, and r²SCAN's starts may include its result. In \"HSE06, relaxed\", levels and comparisons between sites take the lower of the two forms, unless that hole went over 4.2 Å away. Where it's over 0.1 eV the lower, those comparisons leave out the other methods' values that involve this charge, as a film's means always do. They leave out those values in every method where HSE06's hole didn't stay at the defect, and r²SCAN's lies over 0.2 eV above one that spread or went elsewhere. A formation energy has the Fermi level at the same method's conduction edge, counts O from ½O₂ at rest, and has Kumagai and Oba's correction for a charge's images. A level (q/q′) is the Fermi level at which those charges' lowest forms tie. Unless they say otherwise, levels are counted from the same method's conduction edge in the perfect cell, with its atoms at rest, so a positive one is in the band. The valence edge is that cell's highest filled level, and a level under it means that the holes would rather be in the band. Two charges' forms may lie at different places, and what is calculated from both then includes the energy of that move. A site that has no such form, as one that traps nothing, has no value. Two sites that lead to one form count once. Each quantity is over the sites that have it in all the methods shown, if there are at least four, and a method that lacks over a fifth of its sites isn't shown. Any groups are by the metals about the defect's anion, or for a level or a filling about the O that was taken out.", "film's_making": "The film is modelled by 8 cubic, periodic and stoichiometric cells of 168 atoms, with no surface and no hydrogen of their own. A learned potential cooled each from a melt, at 3 K/ps from 1,900 to 700 K, at no pressure. r²SCAN relaxed the cells to zero pressure, though a cube keeps a shear stress of about 1 GPa, and aged them: it put a vacancy (neutral, and +2) or a proton at each O, or a hydride beside each metal atom, relaxed, undid that and relaxed again, and kept any form that was over 0.04 eV lower with no O–O or metal–metal bond. A wider search can still find lower ones. A sputtered or ALD film isn't made so, and its structure may differ.", "known_errors": {"levels": "At 30 sites of ten such defects in three compositions, r²SCAN's search was repeated with up to twice the starts and other random shakes. Of their 55 forms, 51 kept their energy within 0.05 eV. The other four differed by 0.3 to 0.5 eV (20 to 35% of r²SCAN's mean gap), two each way, so a search can miss a lower form. In cells four times as large, relaxed again in r²SCAN at the lower cutoff and with no new search, 55 formation energies moved by 0.13 eV, and 39 levels by 0.12 (root mean squares; both about 9% of that gap). Those of charged added O, of two holes and of two trapped electrons moved by up to 0.5. At the same structures, 16 r²SCAN levels differed in VASP by 0.04 eV, and 47 formation energies by 0.08 (root mean squares; 3 and 6% of that gap). From each method's conduction edge, 27 two-electron levels of added O, and of N, F or Cl in an O's place, lay on average 0.60 eV higher in r²SCAN than in the RPA with G₀W₀'s edge, and 0.42 higher in HSE06 (20 and 14% of G₀W₀'s gap). DD-PBE0's and HISS's differed from the RPA's by 2 and 4% of it (root mean squares)."}, "lab_check": {"levels": "No energy or level of this defect in an amorphous film was compared with a measurement, so those and their trends with composition are unchecked. We found no sound measured energy of a peroxide of In, Ga or Zn. In crystals, the enthalpies of making Li₂O₂, SrO₂ and BaO₂ from their metals' oxides and O₂ were compared with measured ones, at 298 K and with r²SCAN's harmonic modes. HSE06's were too high by 0.29 eV for each added O (a root mean square; 49% of their size), which misses our bar of 0.2 eV, DD-PBE0's by 49%, HISS's by 41% and r²SCAN's by 27%. HSE06's changes between metals were off by 17% of the measured changes, within our bar of 50%. HSE06's gap of amorphous InGaZnO₄ is 21% under measured ones, and DD-PBE0's and HISS's are 8 to 9% over."}, "density_g/cm³": 5.88, "sites": "16 in 8 cells, each an O that was chosen at random, apart from its cell's others", "of_which_are_in_a_lower_form_of_their_cell,_to_which_the_defect_led,_and_needn't_be_typical": 1, "of_which_had_their_hops_searched,_and_so_could_settle_lower": 15, "mean_gap_eV": {"r²SCAN": 1.48, "HSE06": 2.6, "DD-PBE0": 3.54, "HISS": 3.53, "HSE06, relaxed": 2.66}, "sites_with_a_form_from_r²SCAN's_search,_by_charge": {"0": 16, "−1": 16, "−2": 16}, "sites_with_both_even_charges,_by_the_stablest_at_the_conduction_edge": {"r²SCAN": {"−2": 16}, "HSE06": {"−2": 16}, "DD-PBE0": {"−2": 16}, "HISS": {"−2": 16}, "HSE06, relaxed": {"−2": 16}}, "the level (0/−2) from the conduction edge, in eV": {"sites": 16, "mean": {"r²SCAN": -0.82, "HSE06": -0.99, "HISS": -1.42, "HSE06, relaxed": -1.02}, "standard_deviation": {"r²SCAN": 0.19, "HSE06": 0.2, "DD-PBE0": 0.21, "HISS": 0.22, "HSE06, relaxed": 0.2}, "least": {"HISS": -1.74}, "most": {"r²SCAN": -0.48, "HSE06": -0.63, "DD-PBE0": -1.03, "HISS": -1.03, "HSE06, relaxed": -0.65}}, "the level (0/−1) from the conduction edge, in eV": {"sites": 16, "mean": {"HSE06, relaxed": -0.67}, "standard_deviation": {"HSE06, relaxed": 0.28}, "most": {"HSE06, relaxed": -0.18}}, "the level (−1/−2) from the conduction edge, in eV": {"sites": 16, "mean": {"HSE06, relaxed": -1.37}, "standard_deviation": {"HSE06, relaxed": 0.24}, "most": {"HSE06, relaxed": -0.95}}, "the level (0/−2) over the valence edge, in eV": {"sites": 16, "mean": {"r²SCAN": 0.65, "DD-PBE0": 2.15, "HISS": 2.11, "HSE06, relaxed": 1.64}, "standard_deviation": {"r²SCAN": 0.18, "HSE06": 0.18, "DD-PBE0": 0.18, "HISS": 0.2, "HSE06, relaxed": 0.18}, "least": {"HISS": 1.83}, "most": {"r²SCAN": 0.96, "HSE06": 1.94, "DD-PBE0": 2.48, "HISS": 2.46, "HSE06, relaxed": 1.99}}, "the level (0/−1) over the valence edge, in eV": {"sites": 16, "mean": {"HSE06, relaxed": 1.99}, "standard_deviation": {"HSE06, relaxed": 0.25}, "most": {"HSE06, relaxed": 2.39}}, "the level (−1/−2) over the valence edge, in eV": {"sites": 16, "mean": {"HSE06, relaxed": 1.29}, "standard_deviation": {"HSE06, relaxed": 0.24}, "least": {"HSE06, relaxed": 0.92}, "most": {"HSE06, relaxed": 1.69}}, "the correlation energy U, which is the second electron's level less the first's, in eV": {"sites": 16, "mean": {"HSE06, relaxed": -0.7}, "standard_deviation": {"HSE06, relaxed": 0.33}, "least": {"HSE06, relaxed": -1.17}, "most": {"HSE06, relaxed": 0.06}}, "the formation energy at charge 0, in eV": {"sites": 16, "mean": {"r²SCAN": 0.81, "HSE06": 0.99, "DD-PBE0": 0.97, "HISS": 0.91, "HSE06, relaxed": 0.98}, "standard_deviation": {"r²SCAN": 0.19, "HSE06": 0.19, "DD-PBE0": 0.2, "HISS": 0.24, "HSE06, relaxed": 0.2}, "least": {"r²SCAN": 0.49, "HSE06": 0.63, "DD-PBE0": 0.59, "HISS": 0.42, "HSE06, relaxed": 0.61}, "most": {"r²SCAN": 1.12, "HSE06": 1.29, "DD-PBE0": 1.29, "HISS": 1.26, "HSE06, relaxed": 1.28}}, "the formation energy at charge −1, in eV": {"sites": 16, "mean": {"HSE06, relaxed": 0.31}, "standard_deviation": {"HSE06, relaxed": 0.2}, "least": {"HSE06, relaxed": -0.05}, "most": {"HSE06, relaxed": 0.56}}, "the formation energy at charge −2, in eV": {"sites": 16, "mean": {"r²SCAN": -0.84, "HSE06": -0.99, "DD-PBE0": -1.82, "HISS": -1.93, "HSE06, relaxed": -1.06}, "standard_deviation": {"r²SCAN": 0.32, "HSE06, relaxed": 0.33}, "least": {"HISS": -2.44}, "most": {"r²SCAN": -0.26, "HSE06": -0.44, "DD-PBE0": -1.26, "HISS": -1.36, "HSE06, relaxed": -0.5}, "HSE06's_mean_by_the_metals": {"InGa2": "-1.18 at 3 sites", "InGaZn": "-1.11 at 3 sites"}}}